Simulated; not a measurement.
{"formula": "Sr2Cu3O5", "space_group": "Immm", "property": "lattice thermal conductivity", "of": {"temperature_K": 300}, "method": {"name": "harmonic phonons by finite displacements in r²SCAN", "program": "Our DFT code for the forces and phonopy 4.13 for the interpolation, with our own scripts for the force constants and sums", "known_error": "In our tests of r²SCAN, 11 of 136 crystals with a measured structure had an imaginary mode, and in 7 crystals whose lowest mode was at 20i to 73i cm⁻¹, VASP's lay within 9 cm⁻¹ of it."}, "notes": ["Its magnetic state has less symmetry than its space group, as has any distortion that comes with it, which can split modes, and where it makes two kinds of one named point, the softer is listed.", "Wavevectors q are in the reciprocal axes of the conventional cell.", "The remaining notes are on the crystal's structure and ground state.", "A real form can lie above another if it is made at high pressure or temperature. DFT can also misrank two forms, as r²SCAN puts rutile above anatase, and hcp Co above bcc.", "r²SCAN can choose the wrong magnetic order, or give one to a crystal that really has none."], "caution": "The crystal's structure or ground state is in some doubt; see the notes after the results.", "values": {"conductivity_W_per_m_K": null}, "structure": {"cell": {"a": 3.408, "b": 3.902, "c": 18.588}, "sites": [["Sr", "4i", 0, 0, 0.3941], ["Cu", "2a", 0, 0, 0], ["Cu", "4i", 0, 0, 0.2112], ["O", "2d", 0.5, 0, 0.5], ["O", "4i", 0, 0, 0.104], ["O", "4j", 0.5, 0, 0.2823]], "relaxed_in": "r²SCAN", "starting_structure": "a calculated one from the Materials Project"}, "ground_state": {"method": "r²SCAN", "program": "our DFT code", "energy_above_hull_meV_per_atom": 46, "magnetic_order": "antiferromagnetic"}, "notes_on_the_results": {"notes": ["No conductivity was calculated, since the Boltzmann equation needs every phonon to be real.", "There are imaginary modes at 3 of the 6 wavevectors that were calculated. The lowest calculated mode is 135i cm⁻¹ at q = (0, 1/2, 1/2). It has 55% of its kinetic energy on Cu and 44% on O, and moves the atoms mostly along a. O moves furthest. So the crystal would distort at 0 K, unless zero-point motion prevents it. Heat can make such a structure stable, which harmonic phonons can't show.", "The remaining notes are on the crystal's structure and ground state.", "Another structure of this formula, one from the Materials Project in space group Cmmm, lies 38 meV per atom below the crystal.", "Without a U, the gap in r²SCAN of a compound with moments on an open d shell can be several times too narrow."]}, "run_times": {"this_property": ["Our DFT code, r²SCAN single point, 89 runs (spin-polarised): from 28 s (20 atoms, 240 k-points) to 1.9 min (40 atoms, 120 k-points) on 16 vCPUs (AMD EPYC), summing to 1.9 h.", "Our DFT code, PBEsol+U single point, 4 runs (20 atoms, spin-polarised): from 9 s (36 k-points, light settings) to 16 s (40 k-points) on 4 vCPUs (AMD EPYC), summing to 49 s.", "Our DFT code, PBEsol+U single point, 2 runs (20 atoms, spin-polarised): 14 s (162 k-points) and 19 s (240 k-points) on 16 vCPUs (AMD EPYC).", "Our DFT code, PBEsol+U search for the lowest filling of the orbitals, 2 runs (20 atoms, 12 k-points, spin-polarised, light settings): 6 to 14 s each on 4 vCPUs (AMD EPYC).", "Our DFT code, PBEsol+U relaxation (20 atoms, 108 k-points, spin-polarised, 5 steps): 19 s on 16 vCPUs (AMD EPYC).", "Our DFT code, PBEsol+U single point with band energies, 3 runs (20 atoms, 162 k-points, spin-polarised): from 14 s (bands at 15 k-points) to 34 s (bands at 213 k-points) on 16 vCPUs (AMD EPYC), summing to 64 s.", "Our DFT code, PBEsol+U DFPT permittivity and Born charges with their ground state (20 atoms, 108 k-points, 160-point k-mesh for the field's response in a reduced basis, spin-polarised): 7.5 min on 16 vCPUs (AMD EPYC).", "phonopy, phonon spectrum and thermal properties from given force constants (10 atoms): 3 s on 4 vCPUs (AMD EPYC).", "phonopy, phonon density of states from given force constants (10 atoms): 2 s on 4 vCPUs (AMD EPYC).", "Together these used 33 vCPU-hours."]}}